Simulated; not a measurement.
{"formula": "RbMnRhCl6", "space_group": "P312", "property": "refractive index and optical absorption", "method": {"name": "r²SCAN+U+rVV10 by independent particles, moved to HSE06's gap, without excitons, local fields, phonons or spin–orbit coupling", "program": "dft", "known_error": "We have no test on magnets, and in our tests on 54 other crystals with direct gaps over 1.2 eV, it missed the refractive index measured below the gap by 3% on average."}, "notes": ["In a magnet one shift for all transitions is crude, and those within an ion's own shell, which colour many such crystals, are missing.", "The onsets share the error of HSE06's gap. In our tests on 44 magnetic insulators of 3d metals, HSE06 missed the measured gap, mostly an edge of absorption, by 0.7 eV on average, and was usually too wide.", "Coordinates of k are in the reciprocal axes of the conventional cell.", "The remaining notes are on the crystal's structure and ground state.", "In our tests on five chlorides and bromides, the gap in r²SCAN with a U was up to 1.5 eV too narrow.", "r²SCAN+U+rVV10 can choose the wrong magnetic order, or give one to a crystal that really has none."], "caution": "The crystal's structure or ground state is in some doubt; see the notes after the results.", "structure": {"cell": {"a": 6.308, "c": 7.297}, "sites": [["Rb", "1a", 0, 0, 0], ["Mn", "1d", "1/3", "2/3", 0.5], ["Rh", "1f", "2/3", "1/3", 0.5], ["Cl", "6l", 0.3724, 0.0218, 0.6872]], "relaxed_in": "r²SCAN+U+rVV10 (U = 1.7 eV on Mn)", "starting_structure": "a calculated one from the Alexandria database"}, "values": {"refractive_index_at_long_wavelengths": 1.82, "electronic_permittivity": 3.31, "refractive_index_at_589_nm": 1.88, "refractive_index_at_589_nm_by_polarisation": {"across c": 1.89, "along c": 1.84}, "birefringence_at_long_wavelengths": 0.038, "birefringence_at_589_nm": 0.051, "abbe_number": 19, "onset_of_direct_absorption_at_1_per_μm_eV": 3.34, "onset_above_band_gap_eV": 0.09, "onset_of_direct_absorption_at_10_per_μm_eV": 3.59, "direct_absorption_at_589_nm_per_μm": 0, "efficiency_of_an_ideal_solar_cell_0.5_μm_thick_by_direct_absorption_percent": 2.0}, "ground_state": {"method": "r²SCAN+U+rVV10", "program": "dft", "energy_above_hull_meV_per_atom": 36, "magnetic_order": "ferromagnetic", "kind_of_order_is_decided_in_this_method": false}, "notes_on_the_results": {"notes": ["Every transition is moved up by 1.15 eV, which makes the least direct gap 3.28 eV, as in HSE06. The band gap in HSE06 is 3.24 eV, and without a phonon or the flip of a spin nothing is absorbed between the two.", "The transition across r²SCAN+U+rVV10's least direct gap, at a point near k = (0.66, −0.33, 0.11), is forbidden or nearly so: its Kane energy 2|p|²/m is under 0.01 eV. The first transition at that point whose mean Kane energy is 1 eV or more lies 2.05 eV higher.", "Some polarisation reaches 1 per μm at 3.32 eV, and at 3.40 eV all of them do, a spread of 0.08 eV. By axis, it is first reached at 3.32 eV across c and 3.40 eV along c.", "Up to 10 eV, the mean ε₂, smoothed by 0.1 eV, has 5 peaks, of which the lowest in energy and the most prominent are 0.93 at 3.6 eV, 2.0 at 4.8 eV, 5.1 at 5.3 eV and 3.7 at 6.6 eV.", "The remaining notes are on the crystal's structure and ground state.", "The magnetic order is undecided, since the lowest states are too close to rank with confidence."]}, "run_times": {"this_property": ["HSE06 single point with band energies (9 atoms, 48 k-points, bands at 8 k-points, spin-polarised): 83 s on 16 vCPUs (Intel Xeon).", "r²SCAN+U+rVV10 single point with independent-particle optics (9 atoms, 192 k-points, 100 bands, k·p interpolation between the k-points, spin-polarised): 99 s on 4 vCPUs (Intel Xeon).", "r²SCAN+U+rVV10 single point with independent-particle optics (9 atoms, 192 k-points, 1 k-point for the optics, 27 empty bands, spin-polarised): 34 s on 16 vCPUs (Intel Xeon).", "Together these used 38 vCPU-minutes."]}}